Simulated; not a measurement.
{"formula": "Rb2KBiF6", "space_group": "Fm-3m", "property": "large polarons", "method": {"name": "r²SCAN, by Fröhlich's model and Feynman's solution of it, from the band masses, the Born charges and the vibrations at Γ", "program": "dft", "known_error": "In our tests on six simple semiconductors and halides, the electrons' coupling lay within 20% of the value that follows from measurements in five (listed by Devreese, arXiv:cond-mat/0004497) and was half of it in CuCl (whose measured phonon we took from memory), and holes, edges of d or f bands and compounds of Pb, Bi or Po weren't tested."}, "notes": ["Spin–orbit coupling is left out. Where an edge is made of the levels of Bi, other than s levels, it can change that carrier's mass severalfold, and the other values change with the mass.", "Masses are in electron masses, at the polar phonons' energy from each band edge, and α is the Fröhlich coupling. The model leaves out short-range forces, which can trap a carrier whatever its α.", "Here k is in the reciprocal vectors of the cell that is given.", "The remaining notes are on the crystal's structure and ground state.", "A real form can lie above another if it is made at high pressure or temperature. DFT can also misrank two forms, as r²SCAN puts rutile above anatase, and hcp Co above bcc.", "Without spin–orbit coupling, the gap in r²SCAN of a compound of Pb, Bi or Po can be far wider than the real one, as it is in PbTe and Bi₂Te₃.", "With spin–orbit coupling a gap in r²SCAN is usually too narrow, so it needn't be nearer the real one than the gap without."], "caution": "Some of these results are doubtful; see the notes after them.", "values": {"electron_frohlich_coupling": null, "electron_polaron_binding_meV": null, "electron_polaron_mass_m_e": null, "hole_frohlich_coupling": null, "hole_polaron_binding_meV": null, "hole_polaron_mass_m_e": null, "mean_longitudinal_polar_phonon_meV": null}, "structure": {"cell": {"a": 9.486}, "sites": [["Rb", "8c", 0.25, 0.25, 0.25], ["K", "4a", 0, 0, 0], ["Bi", "4b", 0.5, 0.5, 0.5], ["F", "24e", 0.2633, 0, 0]], "relaxed_in": "r²SCAN", "starting_structure": "a measured one from the Crystallography Open Database"}, "ground_state": {"method": "r²SCAN", "program": "dft", "energy_above_hull_meV_per_atom": 50, "magnetic_order": "none"}, "notes_on_the_results": {"notes": ["A vibration at Γ is imaginary, at 95i cm⁻¹, so the crystal would distort. That vibration's kinetic energy is 100% F.", "ε∞ is 2.14. What follows is for the undistorted crystal, and leaves out any vibration that stays imaginary with the long wave's own field. By the others, 1/ε∞ − 1/ε₀, as a mean over directions, is 0.843, which is over 1/ε∞, as it can be only in an unstable crystal. The longitudinal polar modes that screen most lie between 7 and 53 meV. One mean stands for them only roughly. Of all this, only ε∞ counts as a value.", "Electrons, at a point near k = (0.39, 0.06, 0.06): the conductivity mass is 2.5, and α uses ⟨√m⟩² = 3.1. Summed over the polar modes, α is 55.45, and with a mean phonon of 12 meV the length √(ħ/2mω) is 10.3 Å. The polaron is bound by 3820 meV, and its mass is 1200000. With the band's anisotropy, the coupling is taken to add to the polaron's mass as α = 70.19 would in a round band. By direction and band, the masses run from about 1.2 to 7.6 or more, so one mass stands for them only roughly. The polaron's binding and mass are unsure, since so strongly coupled a carrier may well trap itself and hop, which a large polaron's model doesn't describe. None of these numbers for the electrons counts as a value, since the crystal would distort.", "Holes, at L: the conductivity mass is 2.0, and α uses ⟨√m⟩² = 2.1. Summed over the polar modes, α is 45.97, and with a mean phonon of 12 meV the length √(ħ/2mω) is 12.4 Å. The polaron is bound by 2640 meV, and its mass is 220000. The polaron's binding and mass are unsure, since so strongly coupled a carrier may well trap itself and hop, which a large polaron's model doesn't describe. None of these numbers for the holes counts as a value, since the crystal would distort.", "The remaining notes are on the crystal's structure and ground state.", "Another structure of this formula, one from Alexandria in space group P2_1/c, lies 43 meV per atom below the crystal."]}, "run_times": {"this_property": ["r²SCAN DFPT Γ-point phonons, permittivity and Born charges with their ground state (10 atoms, 4×4×4 k-mesh, further k-points of its own for the field's response): 17 s on 16 vCPUs (AMD EPYC).", "r²SCAN single point with band energies (10 atoms, 4×4×4 k-mesh, bands at 190 k-points): 9 s on 16 vCPUs (AMD EPYC).", "r²SCAN single point with band energies (10 atoms, 4×4×4 k-mesh, bands at 35 k-points): 10 s on 4 vCPUs (AMD EPYC).", "r²SCAN single point with band energies (10 atoms, 4×4×4 k-mesh, bands at 1 k-point): 6 s on 4 vCPUs (Intel Xeon).", "Together these used 8.0 vCPU-minutes."]}}